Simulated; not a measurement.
{"formula": "Sr3SiO5", "space_group": "P4/ncc", "property": "vacancy", "of": {"defect": "Si vacancy", "charge": 0}, "method": {"name": "r²SCAN supercell, relaxed in a fixed cell", "program": "dft", "known_error": "In 25 pure metals the vacancy's energy was 0.3 eV from the measured one on average and up to 1.1 eV off, and five vacancies other than O's in compounds with a gap were 0.2 to 1.1 eV too low; no alloy or metallic compound was checked, and of magnetic compounds only two oxides, whose O vacancies were 0.3 and 0.9 eV too high."}, "notes": ["It is in a supercell of 72 atoms that repeats every 9.8 Å.", "In the compound the chemical potential of Si is at most its element's, and wherever it is lower, the vacancy costs less by as much.", "Only the neutral defect was calculated, though in a crystal with a gap a charged one may cost less.", "The remaining notes are on the crystal's structure and ground state.", "The gap in r²SCAN is typically 20 to 30% too narrow, by our tests."], "caution": "Some of these results are doubtful; see the notes after them.", "structure": {"origin_choice": 2, "cell": {"a": 6.954, "c": 10.789}, "sites": [["Sr", "4c", 0.25, 0.25, 0.0088], ["Sr", "8f", 0.0615, 0.9385, 0.25], ["Si", "4b", 0.75, 0.25, 0], ["O", "4c", 0.25, 0.25, 0.2797], ["O", "16g", 0.0911, 0.6519, 0.4079]], "relaxed_in": "r²SCAN", "starting_structure": "a measured one from the Crystallography Open Database"}, "values": {"formation_energy_with_its_atom_put_in_its_element_eV": 12.85, "element_as": "Si (space group Fd-3m)", "change_of_net_moment_muB": 0.0}, "ground_state": {"method": "r²SCAN", "program": "dft", "energy_above_hull_meV_per_atom": 6, "magnetic_order": "none"}, "notes_on_the_results": {"notes": ["With no atom moved, it would take 17.48 eV in a run without spin, and perhaps far less with spin.", "Relaxing moves the nearest atoms: 4 O by 0.08 Å inwards. That counts only the distance from the site, and the whole move is up to 0.69 Å. The distances that shorten by 0.4 Å or more, to under 3.6 Å, are 4 O–Sr from 3.02 to 2.46 Å and 2 O–O from 2.60 to 1.51 Å.", "The crystal's gap in r²SCAN is 4.65 eV, and the vacancy leaves 4.0 electrons in it, about 0.3 eV above the valence band, and 4.0 empty states in it, about 4.3 eV above the valence band. Further filled levels lie up to about 0.2 eV above the valence band.", "A learned potential (PET-OMat) gave DFT its first guess. It also pushed the atoms around this vacancy to look for other minima, and the lowest that it reached in that way led DFT to the form that counts. Such a search can miss a still lower one. From the undistorted crystal, DFT reached the same energy. Four further starting structures for DFT had a new bond or two between the vacancy's anions. Those gave no clearly lower form. Also relaxed: the same site from a starting structure with bonded anions, 0.53 eV higher (its largest move is O's 1.34 Å, its shortest new contact is O–O at 1.43 Å and its highest filled level lies about 0.5 eV above the valence band); the same site from a starting structure with bonded anions, 0.94 eV higher (its largest move is O's 1.18 Å, its shortest new contact is O–O at 1.49 Å and its highest filled level lies about 0.8 eV above the valence band).", "The remaining notes are on the crystal's structure and ground state.", "Only estimates put some other structures of this formula higher, so one may still be lower. They rest partly on a stored DFT result in the DFT code's r²SCAN+rVV10, shifted by a fit to the scale of the DFT code's r²SCAN, and partly on a structure that a learned potential relaxed, and DFT didn't."]}, "run_times": {"this_property": ["The learned potential PET-OMat, relaxations of a supercell with a vacancy (71 atoms, 1 defect position): 50 s on 16 vCPUs (Intel Xeon).", "r²SCAN relaxation in a fixed cell, 7 runs (8 k-points): from 29 s (71 atoms, 6 steps) to 1.8 min (71 atoms, 13 steps) on 16 vCPUs (AMD EPYC), summing to 7.1 min.", "r²SCAN single point, 13 runs (71 atoms): from 25 s to 59 s (both of those: 8 k-points, spin-polarised) on 16 vCPUs (AMD EPYC), summing to 8.7 min.", "r²SCAN single point, 3 runs: from 18 s (36 atoms, 16 k-points) to 34 s (71 atoms, 8 k-points) on 4 vCPUs (AMD EPYC), summing to 79 s.", "Together these used 4.5 vCPU-hours.", "Its runs, timed or not, include those on the perfect crystal, but not any shared ones behind its element's energy."]}}